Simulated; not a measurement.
{"material": "amorphous Zn₅₀In₄₀Sn₁₀ oxide", "nominal_atomic_percent": {"In": 17.39, "O": 56.52, "Sn": 4.35, "Zn": 21.74}, "how_its_cells_were_made": "The learned potential PET-MAD-S 1.6 cooled 6 melts of about 100 atoms (starting temperature 2800 to 3200 K) at 61 to 200 K/ps, with its pressure corrected to DFT's, to 45% of their starting temperature, and then to 300 K in a few ps. VASP, in r²SCAN+rVV10 without spin, then relaxed each glass's atoms and volume at 0 K. Springs kept the hot anions from pairing. So fast a quench leaves more disorder than a real glass has, and the composition may really crystallise or unmix.", "cell": "Number 5 of 6. One cell's values scatter about the glass's.", "atoms_in_the_cell": {"In": 16, "O": 55, "Sn": 5, "Zn": 21}, "structure": {"method": "A learned potential's quench, last relaxed in r²SCAN+rVV10 by our DFT code.", "cubic_cell_side_angstrom": 10.754, "positions_angstrom": {"In": [[0.78, 0.99, 1.52], [1.58, 9.76, 6.81], [3.89, 0.91, 2.52], [6.9, 3.19, 5.51], [9.13, 9.45, 1.13], [7.93, 6.28, 2.52], [4.2, 8.98, 8.65], [1.92, 6.57, 6.33], [5.17, 5.78, 4.67], [1.64, 3.88, 4.05], [5.34, 6.12, 10.65], [1.08, 9.28, 9.96], [10.54, 8.98, 4.13], [9.13, 7.89, 7.37], [5.25, 0.54, 5.45], [5.96, 3.53, 2.31]], "O": [[1.4, 8.29, 5.18], [7.28, 1.79, 9.59], [6.66, 7.36, 3.63], [5.26, 10.68, 9.24], [5.64, 7.59, 9.28], [3.07, 9.79, 3.18], [0.39, 0.14, 5.46], [6.36, 4.71, 9.26], [6.98, 4.66, 3.97], [9.32, 5.2, 1.37], [3.51, 5.21, 0.29], [7.75, 2.61, 2.12], [6.68, 5.18, 1.12], [6.05, 1.81, 7.02], [1.35, 4.84, 2.15], [3.87, 2.87, 8.82], [4.81, 2.18, 1.02], [10.23, 0.08, 10.56], [8.83, 9.14, 5.52], [6.07, 9.79, 6.74], [2.04, 1.86, 3.09], [0.75, 5.62, 10.34], [8.56, 6.55, 9.05], [2.33, 2.97, 5.77], [2.5, 5.32, 7.85], [5.32, 4.51, 6.35], [7.57, 0.13, 1.24], [3.29, 10.7, 5.74], [10.31, 4.02, 4.32], [2.69, 5.78, 4.5], [4.52, 7.29, 1.76], [10.19, 2.51, 1.29], [10.45, 8.08, 0.24], [8.07, 9.45, 8.76], [2.86, 8.16, 7.36], [4.9, 10.03, 1.33], [4.81, 7.71, 5.35], [8.22, 4.1, 6.88], [10.54, 6.22, 6.91], [2.88, 8.06, 10.2], [7.44, 6.99, 6.46], [7.97, 1.54, 4.8], [4.34, 4.57, 3.05], [7.55, 8.02, 1.08], [9.82, 7.35, 2.96], [9.58, 3.85, 9.52], [1.84, 7.46, 2.03], [2.32, 10.47, 8.64], [8.83, 0.99, 7.52], [10.75, 9.07, 8.08], [1.82, 2.33, 10.68], [6.31, 10.01, 3.98], [2.13, 10.39, 0.71], [5.3, 1.86, 3.82], [10.24, 10.38, 2.65]], "Sn": [[6.77, 8.49, 5.3], [3.08, 5.88, 2.28], [3.23, 8.86, 1.39], [0.14, 6.48, 1.4], [6.92, 0.26, 8.13]], "Zn": [[3.5, 3.3, 0.03], [8.54, 1.76, 0.49], [10.29, 5.59, 8.8], [6.83, 5.57, 7.6], [3.51, 3.84, 7.08], [7.46, 7.97, 9.88], [8.1, 4.9, 10.4], [5.77, 2.94, 8.78], [9.35, 3.52, 2.75], [8.71, 2.79, 8.24], [5.89, 0.58, 0.23], [9.71, 10.62, 8.77], [7.38, 0.85, 3.1], [9.28, 0.52, 5.64], [0.4, 3.66, 0.02], [3.38, 8.82, 4.79], [6.13, 8.81, 2.28], [9.65, 4.86, 5.84], [2.71, 1.41, 9.2], [2.47, 6.16, 9.55], [1.96, 1.22, 5.01]]}}, "density": {"method": "The volume that VASP's r²SCAN+rVV10 gave after the learned potential's quench.", "known_error": "It was 4% from the measured density (root mean square) in 45 oxide glasses and dense films.", "g_per_cm3": 6.25}, "thermal_conductivity": {"method": "Calculated by the harmonic theory of Allen and Feldman, in r²SCAN+rVV10 without spin, by our plane-wave PAW DFT code. That relaxed the cell's atoms again at its volume, to 0.003 eV/Å, and found its force constants by perturbation theory, at 500 eV and Γ. They were interpolated to 4×4×4 wavevectors, with the long-ranged forces of the Born charges. A mode's diffusivity sums its couplings to the others by the heat flux, and we gave that sum's delta function a Gaussian's standard deviation of 0.98 meV, which is four spacings of the lower half of the modes. The modes have Bose–Einstein statistics, and the structure is frozen at every temperature. Anharmonicity, the long free paths of sound waves, any electrons' heat and a film's interfaces are left out.", "known_error": "It usually reads low, and it failed its check on films. For about 55 bulk oxide glasses at room temperature, it gave a median 0.8 of the measured value, and 0.65 to 1.1 for eight in ten. About a quarter of those were measured as diffusivities, which we multiplied by our own heat capacities. For 19 oxide and nitride films the median was 0.8 too, but that range was 0.5 to 1.6, and it predicted the changes between one laboratory's films no better than assuming none. In–Zn and In–Ga–Zn oxides read 0.45 to 0.75, and no oxide of Hf or Zr could be checked. Other temperatures are nearly unchecked, and the cold values can be much lower still, as Si₃N₄'s was at 100 K.", "at_300_k_w_per_m_k": 0.793, "along_x_y_and_z_at_300_k_w_per_m_k": [0.808, 0.801, 0.771], "by_temperature_w_per_m_k": {"100 K": 0.463, "150 K": 0.598, "200 K": 0.69, "250 K": 0.752, "300 K": 0.793, "400 K": 0.843, "500 K": 0.87, "600 K": 0.885}}, "dielectric_response": {"method": "Perturbation theory in r²SCAN+rVV10 by our DFT code, on a shifted 2×2×2 mesh, with the ions' part from the harmonic modes at Γ. One soft mode can dominate that part in a cell.", "known_error": "These weren't themselves checked against measurements. In 356 oxide cells both constants were a median 2% above those of a method in VASP, whose static constant erred by about 25% against measured oxides. That one was 1.6 to 1.8 times too high for five of nine films with much La or Zr, and only 0.4 to 0.6 of the four highest measured constants, those of Nb₂O₅, SrTa₂O₆, LaLuO₃ and a bismuth borate.", "electronic_dielectric_constant": 4.33, "static_dielectric_constant": 15.9, "mean_born_charges_e": {"In": 3.21, "O": -2.11, "Sn": 3.92, "Zn": 2.14}}, "notes_on_the_results": {"remarks": ["2 of the 6 melts showed Bragg peaks at first, and ended amorphous only when cooled again, faster."]}, "run_times": ["r²SCAN+rVV10 relaxation, perturbation theory with a field and Allen–Feldman sums in our DFT code (97 atoms): 553 s on 16 vCPUs (AMD EPYC)."]}